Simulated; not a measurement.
{"formula": "Li2Pt(IO3)6", "space_group": "P3", "property": "point defect", "of": {"defect": "Zn on Li's site", "site": ["Li", "1a", 0, 0, 0]}, "method": {"name": "HSE06 supercell at one k-point, with the atoms held where r²SCAN left them after a search in PBEsol, and corrected for its size", "program": "VASP 6.6.1, with our DFT code for the band gap and the permittivities, and pydefect 0.10.1 for the correction"}, "notes": ["Charges from +1 to −1 were calculated, in a supercell of 81 atoms whose images lie 10.7 Å apart. There, at one mean-value k-point, away from Γ, VASP relaxed twelve defect structures with PBEsol, and then, with r²SCAN, the best at each charge that the defect held. A relaxation stops, often at its first step in the second functional, once it is predicted to gain under 4 meV more in the first or 8 meV in the second, and that gain is counted. One that runs out of steps may have up to 50 meV left. The size correction (after Kumagai and Oba) uses a static permittivity of 7.0 to 9.1 by axis. Of two sites it is on the one that is lowest at a charge of +1, by 0.08 eV in PBEsol. Its other charges were started only there, and on another site its levels may differ.", "Only the nearest neighbours are listed, so longer bonds may be left out.", "The remaining notes are on the crystal's structure and ground state.", "In our tests on compounds of Rh, Ir, Pd, Pt or Au with oxygen or a halogen, the gap in r²SCAN was typically 30 to 50% narrower than HSE06's, which may itself be too wide."], "caution": "Some of these results are doubtful; see the notes after them.", "values": {"host_band_gap_eV": 3.54, "stable_charges": [1, 0, -1], "transition_levels": [{"charges": "+1/0", "above_valence_band_eV": 2.44, "below_conduction_band_eV": 1.1}, {"charges": "0/-1", "above_valence_band_eV": 2.6, "below_conduction_band_eV": 0.94}]}, "structure": {"cell": {"a": 9.285, "c": 5.289}, "sites": [["Li", "1a", 0, 0, 0], ["Li", "1b", "1/3", "2/3", 0.4549], ["Pt", "1c", "2/3", "1/3", 0.553], ["I", "3d", 0.0072, 0.3612, 0.9132], ["I", "3d", 0.3048, 0.3024, 0.4236], ["O", "3d", 0.057, 0.2149, 0.7768], ["O", "3d", 0.1135, 0.5337, 0.6994], ["O", "3d", 0.1717, 0.7229, 0.2343], ["O", "3d", 0.2189, 0.1233, 0.2195], ["O", "3d", 0.463, 0.2088, 0.7655], ["O", "3d", 0.5294, 0.3875, 0.3231]], "relaxed_in": "r²SCAN", "starting_structure": "a guess, made by putting other elements into another crystal's structure, and relaxing or resizing it with learned potentials"}, "ground_state": {"method": "r²SCAN", "program": "our DFT code", "energy_above_hull_meV_per_atom": 0, "magnetic_order": "none"}, "notes_on_the_results": {"notes": ["VASP then ran HSE06 on four of the defect's structures and on the perfect cell, with the atoms held. Those are the states that were stable in r²SCAN or might become so, and the hybrid hasn't tested any other charge. The valence-band top is the perfect cell's highest level, moved by r²SCAN's step from its k-point to the true top, and the gap of 3.5 eV is HSE06's by our DFT code. These values leave out spin–orbit coupling, which narrows the ground state's gap by 0.04 eV.", "As the Fermi level rises through the gap, the defect's charge goes from +1 to 0, then −1. (+1/0) lies 2.44 eV above the valence-band top and 1.10 eV below the conduction-band bottom. (0/−1) lies 2.60 eV above the valence-band top and 0.94 eV below the conduction-band bottom.", "Counting from the valence-band top, the study from r²SCAN's energies, in the same gap, has (+1/0) at 2.31 eV; (0/−1) unsettled at 2.85 eV. That study's energy at a charge of 0 isn't plain r²SCAN's, whose self-interaction tends to spread a carrier. The trapped electron's energy is taken from its orbital, as calculated in the same structure without that carrier.", "At a charge of +1, it has 6 O at 2.09 Å, where Li had 6 O at 2.11 to 2.14 Å. At a charge of 0, with one unpaired electron and 68% of the atoms' spin on one Pt, it has 6 O at 2.07 to 2.11 Å, where Li had 6 O at 2.11 to 2.14 Å. At a charge of −1, it has 6 O at 2.05 to 2.11 Å, where Li had 6 O at 2.11 to 2.14 Å, and one O atom has moved 1.4 Å off its site.", "With self-interaction taken out, the study in r²SCAN traps an electron 1.23 eV from the conduction-band bottom, at a charge of 0. Methods can differ by half an eV or more on such a carrier, even on one structure.", "At a charge of −1 the extra electrons spread widely from each of the search's usual starting structures that settled in PBEsol, whose conduction band lies too low. So four distorted starting structures were relaxed again at a k-point where that band lies 0.10 eV higher. The lowest structure that kept those electrons localised was relaxed in r²SCAN at the usual k-point, and kept them there too.", "The charge 0 is stable by only 0.08 eV, which is within this method's error, so it may not be stable at all. In the study in r²SCAN, the last electron at a charge of −1 is bound hardly more deeply, if at all, than one that traps itself in the perfect crystal, which gains 0.83 eV with its self-interaction avoided. So it may belong or pass to the host, and that charge may not be stable. In such a compound of Pt, HSE06's gap may be too wide as well as too narrow, and the levels' depths err with it."], "on_the_method": {"known_error": "Twenty donors' levels were 0.13 eV from measured ones on average, but the eight deeper than 0.1 eV were 0.3 off and the worst 1.2."}}, "run_times": {"this_property": ["Our DFT code, r²SCAN single point (27 atoms, 36 k-points): 47 s on 4 vCPUs (Intel Xeon).", "Our DFT code, HSE06 single point with band energies (27 atoms, 36 k-points, bands at 4 k-points): 3.2 min on 16 vCPUs (AMD EPYC).", "Our DFT code, r²SCAN single point with band energies (27 atoms, 48 k-points, bands at 4 k-points): 47 s on 4 vCPUs (Intel Xeon).", "Our DFT code, r²SCAN DFPT Γ-point phonons, permittivity and Born charges with their ground state (27 atoms, 36 k-points, further k-points of its own for the field's response): 3.4 min on 16 vCPUs (Intel Xeon).", "pydefect, finite-size charge corrections, 21 runs: 2 to 3 s each on 4 vCPUs, summing to 44 s.", "Its runs, timed or not, include those on the perfect crystal, and the semilocal search for the defect's structures."]}}